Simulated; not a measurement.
{"what": "the O 1s and Si 2p XPS lines at a defect", "defect": "a dangling bond on Si, backed by three Si (a model of the Pb1 centre)", "passivant": "OH", "place": "1.1 Å into the Si from interface 2, Si(001) under Si₄O₅N₂", "stack": "Si₄O₅N₂ on Si(001)", "series": ["XPS lines: one dangling bond's passivants (at H122, a dangling bond on Si, backed by three Si (a model of the Pb1 centre)) in a stack of Si₄O₅N₂ on Si(001), by the passivant", "XPS lines: OH on the dangling bonds in a stack of Si₄O₅N₂ on Si(001)"], "model": "The clean cell has 236 atoms and is 11.5 × 11.5 Å in the plane. It repeats 18 Å of Si and 11 Å of amorphous Si₄O₅N₂, with no vacuum. In the plane the Si has r²SCAN's lattice constant (a = 5.444 Å). The film is one small, fully bonded network of about 2.4 g/cm³, which stands in for the glass. The channel's atoms with one, two and three bonds to O or N number 4, 4 and 1 at interface 1, and 4, 5 and 3 at interface 2. The cell is one of 48 networks that were annealed by switching bonds under a model of springs, with six H atoms on chosen sorts of site. The learned potential PET-MAD relaxed the lowest, and r²SCAN chose among eight for a low energy, a clean gap, a small field in the channel and a usual density. The cell was aged until 47 anneals and pushes with PET-MAD proposed nothing that r²SCAN put 0.01 eV lower. r²SCAN then relaxed its atoms and its period. A real interface has many local structures, and this is only one.", "method": "XPS binding energies by ΔSCF in VASP 6.6.1, with plane waves to 420 eV and PAW potentials, in the screened hybrid HSE06, the meta-GGA r²SCAN and the GGA PBEsol, each self-consistent. A binding energy is the total energy with one core electron taken from one atom, less the ground state's, with the atoms held. The valence electrons relax about the hole. The hole is spherical and has no spin, and the other core electrons are frozen, so there are no multiplets, spin–orbit splittings, satellites or widths. The structures were relaxed beforehand in our DFT code's HSE06. The runs have the one k-point (¼, ¼, ¼). The electron leaves the cell, and the hole's periodic images are removed by this study's own solution of Komsa and Pasquarello's model, with the layers' calculated optical permittivities. That leaves a lone hole at its nearest interface, with the thick layer on each side going on for ever, and with any layer of under 8.5 Å between them as it is. No layer has free carriers. The defect has the lowest form that a search found near its site, from starts that were built by rule or proposed by learned potentials. It's named as it was built, and its bonds show what it became. Only a few of the added and near atoms have a hole. Most near ones were picked for a bond to an added atom or for the largest change of their potential in our DFT code, so they aren't typical. Each charge has the spin that a search for lower electronic states found in our DFT code, and keeps it with the hole. Of the charges that stayed at the defect, those given are up to three that HSE06 has lowest as the Fermi level crosses the gap of Si, with the one at its top, and the neutral one of a bare O vacancy. None under −4 was tried, and those over +4 only for some impurities and added protons. The defect's own images are removed by that model too, with static permittivities, and its cell is lined up with the clean stack at the far atoms. The PAW files are H, N, O and Si_GW. VASP's warning from BRMIX comes once, as a charged cell's run starts from neutral atoms' densities, and is harmless there. Where mixing didn't settle, a run went on by direct minimisation, and any error from FEXCP is that first try's.", "known_errors": "Against measurements, this study's HSE06 values (r²SCAN's at metals) were off on average by 0.32 eV (28.4%) in 55 shifts of atoms at interfaces or defects (with the right sign in 50 of the 51 of 0.3 eV or more), 0.33 eV (12.1%) in 16 shifts between layers (with the right sign in 16 of the 16 of 0.3 eV or more) and 0.42 eV (42% of a typical shift of 1 eV) in 38 lines counted from another element's or from a metal's Fermi level. Our marks are 25% with nine right signs in ten for each of the first two groups, and 0.5 eV for the third. By those, the first misses. Without GeO₂'s values, whose miss led us to change Ge's PAW file, the first group was 0.29 eV (26.6%) off, and the first misses. 49 more measured values have no calculated one. A measured peak's assignment to a bonding is itself often inferred, and some were measured on another shell, as Ga's and Ge's 3d. Of the shifts in the first two groups, O's 12 were 0.50 eV (32.1%) off; Si's 36 were 0.20 eV (10.8%) off. As a test of the frozen core, HSE06's shifts between gas molecules were set against all-electron ΔSCF in PySCF: O 1s was, on average over 15 shifts, 0.02 eV (1%) off; Si 2p was, on average over 5 shifts, 0.26 eV (12%) too large. In r²SCAN, a cell of twice the area moved six shifts in three clean stacks by up to 0.04 eV (4% of a shift of 1 eV), and a 4 × 4 mesh of k-points by up to 0.01. A shift between two layers includes this model's interface dipole. Its error can only be judged from the band offsets, which have the functional's own error too. Over this study's defects the size checks average 0.02, 0.03 and 0.07 eV at charges 0, ±1 and ±2 (about 9, 3 and 6% of the initial-state changes), though far-reaching forms have none. At ±3 and ±4, where few have one, the correction for the defect's images averages 0.4 eV (25%). No higher charge has one, so those are the least sure. ", "conventions": "A shift is positive where the binding energy is higher, and counts from a layer's mean line in the clean stack: O 1s from that of the amorphous Si₄O₅N₂ and Si 2p from that of the Si. A mean line is that of the layer's regular inner atoms, with their mean initial state and the mean screening of up to three of them. A shift's initial-state part is that of the core's Kohn–Sham level in the ground state, and its final-state part is the rest, which comes from how the hole is screened. Each binding energy is calculated as a difference from the same line in a gas, and put on an absolute scale by the measured O 1s at 539.9 eV in H₂O (as given in Huang, J. Chem. Theory Comput., 20, 7990, 2024) and Si 2p at 107.3 eV in SiH₄ (as given in Ozaki, arXiv:1607.05544, 2016). A shift uses no measured value. The valence edge of Si is its bulk's, at the layer's middle in the clean stack, in each functional's own bands, and a crystal's includes spin–orbit coupling. Its distance from this cell's last filled level is our DFT code's, with r²SCAN's for PBEsol. A measurement from the Fermi level is higher by that level's height over the edge. An IAO charge is an atom's charge in our DFT code's intrinsic atomic orbitals, in HSE06, without the hole. Atoms keep their numbers in the clean stack. A depth counts from the plane that divides two layers, which an interface's own atoms can lie on either side of. Both interfaces are Si(001) under Si₄O₅N₂. Added atoms follow the last. A change is an atom's binding energy with the defect, less its own in the clean stack. Places in Å count from the defect's centre, with z across the layers.", "mean_lines_of_the_clean_stack": [{"line": "Si 2p", "layer": "Si", "inner_atoms": 81, "of_which_a_hole_counts_in_the_mean": 1, "shift_eV": "the zero", "Si 2p binding energy from the valence edge of Si, eV": {"HSE06": 99.16, "r²SCAN": 99.3, "PBEsol": 99.62}, "standard_deviation_of_their_initial_state_shifts_in_PBEsol_eV": 0.12, "slope_of_the_layer's_initial_state_shifts_along_z_in_PBEsol_eV_per_nm": 0.03, "part of the line that is screening by the other layers, in the continuum model, eV": 0.02}, {"line": "Si 2p", "layer": "amorphous Si₄O₅N₂", "inner_atoms": 14, "of_which_a_hole_counts_in_the_mean": 3, "shift_eV": {"HSE06": 3.64, "r²SCAN": 3.76, "PBEsol": 3.39}, "Si 2p binding energy from the valence edge of Si, eV": {"HSE06": 102.8, "r²SCAN": 103.06, "PBEsol": 103.01}, "standard_deviation_of_their_initial_state_shifts_in_PBEsol_eV": 0.24, "slope_of_the_layer's_initial_state_shifts_along_z_in_PBEsol_eV_per_nm": -0.26, "part of the line that is screening by the other layers, in the continuum model, eV": -0.2}, {"line": "O 1s", "layer": "amorphous Si₄O₅N₂", "inner_atoms": 17, "of_which_a_hole_counts_in_the_mean": 3, "shift_eV": "the zero", "O 1s binding energy from the valence edge of Si, eV": {"HSE06": 532.01, "r²SCAN": 532.35, "PBEsol": 532.5}, "standard_deviation_of_their_initial_state_shifts_in_PBEsol_eV": 0.14, "slope_of_the_layer's_initial_state_shifts_along_z_in_PBEsol_eV_per_nm": -0.26, "part of the line that is screening by the other layers, in the continuum model, eV": -0.19}], "the_same_atoms_in_the_clean_stack": [{"atom": "Si2", "place": "1.0 Å into the Si from interface 2", "bonds_angstrom": {"H122": 1.471, "Si3": 2.328, "Si10": 2.329, "Si11": 2.342}, "iao_charge": 0.04, "Si 2p shift, eV": {"HSE06": -0.09, "r²SCAN": -0.06, "PBEsol": -0.11}, "parts_of_PBEsol's_shift_eV": {"initial_state": -0.45, "final_state": 0.34}}, {"atom": "O208", "place": "2.7 Å into the amorphous Si₄O₅N₂ from interface 2", "bonds_angstrom": {"Si159": 1.614, "Si166": 1.621}, "bond_angles_degrees": [147], "iao_charge": -0.91, "O 1s shift, eV": {"HSE06": -0.31, "r²SCAN": -0.31, "PBEsol": -0.29}, "parts_of_PBEsol's_shift_eV": {"initial_state": -0.18, "final_state": -0.11}}], "with_the_defect": [{"charge": "0", "net_spin_moment_mu_B": 0, "Fermi levels at which our DFT code's HSE06 has it lowest of the charges that stayed at the defect, in eV over the valence edge of Si where that layer comes nearest, in a gap of 1.13 eV": [0.0, 1.13], "place": "0.1 Å into the amorphous Si₄O₅N₂ from interface 2", "new_bonds_angstrom": {"Si2–O237": 1.63, "O237–H238": 0.97}, "atoms_with_a_hole": [{"atom": "O237", "which": "added", "place": "0.3 Å into the amorphous Si₄O₅N₂ from interface 2", "bonds_angstrom": {"H238": 0.966, "Si2": 1.632}, "bond_angles_degrees": [120], "iao_charge": -0.82, "O 1s shift, eV": {"HSE06": -1.36, "r²SCAN": -1.35, "PBEsol": -1.35}, "parts_of_PBEsol's_shift_eV": {"initial_state": -0.7, "final_state": -0.65}}, {"atom": "Si2", "which": "bonded to the added O", "place": "1.1 Å into the Si from interface 2", "bonds_angstrom": {"O237": 1.632, "Si10": 2.315, "Si3": 2.342, "Si11": 2.353}, "iao_charge": 0.49, "Si 2p shift, eV": {"HSE06": 0.48, "r²SCAN": 0.51, "PBEsol": 0.42}, "parts_of_PBEsol's_shift_eV": {"initial_state": -0.03, "final_state": 0.45}, "change_eV": {"HSE06": 0.57, "r²SCAN": 0.56, "PBEsol": 0.52}, "parts_of_PBEsol's_change_eV": {"initial_state": 0.42, "final_state": 0.1}}, {"atom": "O208", "which": "2.7 Å from the defect's centre", "place": "2.7 Å into the amorphous Si₄O₅N₂ from interface 2", "bonds_angstrom": {"Si159": 1.633, "Si166": 1.64}, "bond_angles_degrees": [147], "iao_charge": -0.9, "O 1s shift, eV": {"HSE06": 0.05, "r²SCAN": 0.06, "PBEsol": 0.08}, "parts_of_PBEsol's_shift_eV": {"initial_state": 0.26, "final_state": -0.18}, "change_eV": {"HSE06": 0.36, "r²SCAN": 0.37, "PBEsol": 0.38}, "parts_of_PBEsol's_change_eV": {"initial_state": 0.44, "final_state": -0.06}}], "near_atoms_angstrom": {"O237": [-0.36, 0.23, -0.2], "H238": [0.11, 0.04, -1.02], "Si2": [0.25, -0.27, 1.22], "O208": [0.31, -0.34, -2.62], "Si3": [2.55, -0.38, 0.8], "O233": [-2.74, -0.67, 0.26], "O232": [2.79, 0.48, -0.54], "Si10": [-0.24, 1.53, 2.59], "Si172": [-2.6, -0.89, -1.35], "O214": [-2.21, 0.48, -2.13], "N133": [-1.52, -2.15, -1.78], "Si11": [-0.28, -2.38, 2.13], "O195": [1.43, 1.95, -2.16], "Si159": [-0.19, -1.88, -2.85], "Si166": [0.68, 1.1, -3.3], "O121": [3.11, -1.89, 0.72], "Si184": [2.91, 1.68, -1.6], "O228": [0.95, -2.94, -2.41], "O120": [3.59, 0.17, 1.92], "N138": [-0.65, 2.07, -3.69], "Si23": [1.58, -2.35, 3.61]}, "PBEsol's initial-state changes of the near atoms' lines, with no hole, eV": {"Si2 2p": 0.42, "O208 1s": 0.44, "Si3 2p": -0.01, "O233 1s": -0.14, "O232 1s": 0.1, "Si10 2p": -0.17, "Si172 2p": 0.03, "O214 1s": -0.05, "N133 1s": 0.05, "Si11 2p": -0.08, "O195 1s": 0.1, "Si159 2p": 0.18, "Si166 2p": 0.2, "O121 1s": 0.01, "Si184 2p": 0.09, "O228 1s": 0.09, "O120 1s": 0.04, "N138 1s": 0.09, "Si23 2p": 0.02}}], "agreement_of_the_functionals_on_the_changes": {"margin": 0.1, "all methods": {"on_each_atom's_sign": {"agree": 2, "disagree": 0}, "on_each_pair's_order": {"agree": 1, "disagree": 0}}, "r²SCAN against HSE06": {"on_each_atom's_sign": {"agree": 2, "disagree": 0}, "on_each_pair's_order": {"agree": 1, "disagree": 0}, "mean_difference": 0.0, "mean_absolute_difference_as_percent_of_the_mean_size": 2.2, "mean_absolute_difference_in_changes_between_atoms_as_percent_of_their_mean_size": 9.5}, "PBEsol against HSE06": {"on_each_atom's_sign": {"agree": 2, "disagree": 0}, "on_each_pair's_order": {"agree": 1, "disagree": 0}, "mean_difference": -0.015, "mean_absolute_difference_as_percent_of_the_mean_size": 7.5, "mean_absolute_difference_in_changes_between_atoms_as_percent_of_their_mean_size": 33.3}}, "median minutes for one hole on 32 CPUs, with each functional starting from the last one's orbitals": {"PBEsol": 2.9, "r²SCAN": 3.9, "HSE06": 15.2}, "run_times": ["single points of the ground state in VASP, in PBEsol, then r²SCAN, then HSE06, 2 runs (236 to 237 atoms): 1,272 to 1,782 s each on 32 vCPUs (AMD EPYC).", "single points with a core hole in VASP, in PBEsol, then r²SCAN, then HSE06, 12 runs (236 to 237 atoms): 923 to 1,903 s each on 32 vCPUs (AMD EPYC, Intel Xeon)."]}